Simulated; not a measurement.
{"formula": "CeCoSb3", "space_group": "Pbcm", "property": "a calculation that gave no result", "of": {"calculation": "a Mössbauer calculation", "settings": {"element": "Sb"}}, "method": {"name": "a Mössbauer calculation, for the crystal as relaxed in r²SCAN", "program": "dft"}, "notes": ["The remaining notes are on the crystal's structure and ground state.", "r²SCAN leaves the 4f electron of trivalent Ce at the Fermi level, which can make an insulator a metal. A partly filled 4f shell has several states in r²SCAN, and a calculation can end in one that is up to 0.1 eV per atom above the lowest. r²SCAN puts the magnetic metals Cr, Fe and Co too low in energy beside many of their compounds, so one that has been made can seem unstable, most of all where that element is among its competing phases.", "r²SCAN can give a metal moments that are too large, or that the real one lacks, and can choose the wrong order."], "caution": "The crystal's structure or ground state is in some doubt; see the notes after the results.", "structure": {"cell": {"a": 12.754, "b": 6.171, "c": 12.161}, "sites": [["Ce", "4c", 0.2014, 0.25, 0], ["Ce", "4d", 0.1976, 0.7275, 0.25], ["Co", "8e", 0.4034, 0.5409, 0.6358], ["Sb", "4c", 0.472, 0.25, 0], ["Sb", "4c", 0.7183, 0.25, 0], ["Sb", "4d", 0.2861, 0.2307, 0.25], ["Sb", "4d", 0.4446, 0.6114, 0.25], ["Sb", "8e", 0.0023, 0.5132, 0.6242]], "relaxed_in": "r²SCAN", "starting_structure": "a calculated one from the Materials Project"}, "ground_state": {"method": "r²SCAN", "program": "dft", "energy_above_hull_meV_per_atom": 49, "magnetic_order": "antiferromagnetic", "kind_of_order_is_decided_in_this_method": false}, "notes_on_the_results": {"notes": ["It was stopped before it finished.", "The remaining notes are on the crystal's structure and ground state.", "The magnetic order is undecided, since the lowest states are too close to rank with confidence."]}, "run_times": {"this_calculation": ["r²SCAN single point with electric field gradients, with its SCF unconverged, 2 runs (80 atoms, 30 k-points, spin-polarised): 1.9 to 3.8 h each on 16 vCPUs (Intel Xeon).", "r²SCAN single point with electric field gradients, with its SCF unconverged, 2 runs (80 atoms, 56 k-points, spin-polarised): 93 min to 1.7 h each on 32 vCPUs (Intel Xeon).", "r²SCAN single point with electric field gradients, out of memory, 2 runs (80 atoms, spin-polarised): 4 s (30 k-points) and 4 s (56 k-points) on 32 vCPUs (Intel Xeon).", "Together these used 195 vCPU-hours."]}}